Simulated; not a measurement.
{"formula": "Mg6CdZnO8", "space_group": "P4/mmm", "property": "point defect", "of": {"defect": "interstitial H"}, "method": {"name": "r²SCAN supercell at one k-point, searched from several starting structures in PBEsol, corrected for its size, and set against HSE06's band edges", "program": "VASP 6.6.1, with our DFT code for the band edges and the permittivity, and pydefect 0.10.1 for the correction", "known_error": "Hydrogen's levels were 0.07 eV from measured ones on average in eight semiconductors; formation energies were 0.5 eV off for Schottky and Frenkel pairs, nearly all in halides, and a like calculation of neutral oxygen vacancies was 0.8 eV off."}, "notes": ["Charges from +1 to −1 were calculated, in a supercell of 80 atoms whose images lie 9.6 Å apart. There, at one mean-value k-point, away from Γ, VASP relaxed twelve defect structures with PBEsol, and then, with r²SCAN, the best at each charge that the defect held. A relaxation stops, often at its first step in the second functional, once it is predicted to gain under 4 meV more in the first or 8 meV in the second, and that gain is counted. One that runs out of steps may have up to 50 meV left. The size correction (after Kumagai and Oba) uses a static permittivity of 12.9 to 15.3 by axis.", "H₂ is taken as no richer than at 1000 K and 1 bar, and all else is at 0 K. Steam and hydrogen's other gaseous compounds are counted only as solids at 0 K, so in a crystal that hydrogen reduces easily the true formation energy is higher.", "Only its likeliest places were calculated, so a lower one may have been missed. Only the nearest neighbours are listed, so longer bonds may be left out. HSE06 often makes so wide a gap too narrow, by a few tenths of an eV or, in the widest, by over 2 eV, so levels may lie further from one edge or both than is given, and one just inside the true gap may be missed. The edges' error also passes into the formation energies of charged states, and of those with a shallow or localised carrier.", "The remaining notes are on the crystal's structure and ground state.", "The gap of an oxide of Zn, Cd, In or tetravalent Sn in r²SCAN is often half the real one."], "caution": "Some of these results are doubtful; see the notes after them.", "values": {"host_band_gap_eV": 2.96, "stable_charges": [1, -1], "transition_levels": [{"charges": "+1/-1", "above_valence_band_eV": 2.65, "below_conduction_band_eV": 0.32}], "formation_energy_with_fermi_level_at_valence_band_top_eV": {"+1": 0.62, "-1": 5.91}, "formation_energy_with_fermi_level_in_mid_gap_eV": 2.1, "growth_for_these_energies": {"favours_the_defect": "most", "chemical_potentials_from_elements_at_0_K_eV": {"H": -0.71}, "in_equilibrium_with": ["H₂ gas at 1000 K and 1 bar"]}}, "structure": {"cell": {"a": 4.32, "c": 8.57}, "sites": [["Mg", "1a", 0, 0, 0], ["Mg", "1b", 0, 0, 0.5], ["Mg", "4i", 0, 0.5, 0.2565], ["Cd", "1c", 0.5, 0.5, 0], ["Zn", "1d", 0.5, 0.5, 0.5], ["O", "2e", 0, 0.5, 0.5], ["O", "2f", 0, 0.5, 0], ["O", "2g", 0, 0, 0.25], ["O", "2h", 0.5, 0.5, 0.2651]], "relaxed_in": "r²SCAN", "starting_structure": "a calculated one from the Materials Project"}, "ground_state": {"method": "r²SCAN", "program": "our DFT code", "energy_above_hull_meV_per_atom": 79, "magnetic_order": "none"}, "notes_on_the_results": {"notes": ["Aligned by the mean electrostatic potential, HSE06's valence-band top lies 0.78 eV below r²SCAN's, and its conduction-band bottom 0.14 eV above r²SCAN's, whose gap is 2.04 eV with the supercell's settings. Unless it is said below, a deep level stays put while those edges move, so its depth changes by that edge's shift.", "The level (+1/−1) takes more than one electron at once (negative U), and there the charge 0 lies 0.30 eV higher by a hydrogen-like estimate.", "At a charge of +1, it has 1 O at 0.96 Å. At a charge of −1, it has 3 Mg at 1.82 Å, 1 Cd at 1.92 Å and 1 O at 2.06 Å.", "Another form of this crystal is 1 meV per atom lower, so this one may be unstable to a distortion that this supercell can't hold."]}, "run_times": {"this_property": ["Our DFT code, r²SCAN single point (16 atoms, 64 k-points): 8 s on 4 vCPUs (Intel Xeon).", "Our DFT code, HSE06 single point (16 atoms, 64 k-points): 21 s on 16 vCPUs (Intel Xeon).", "Our DFT code, r²SCAN single point with band energies (16 atoms, 128 k-points, bands at 4 k-points): 10 s on 4 vCPUs (Intel Xeon).", "Our DFT code, r²SCAN DFPT Γ-point phonons, permittivity and Born charges with their ground state (16 atoms, 64 k-points, further k-points of its own for the field's response): 37 s on 16 vCPUs (AMD EPYC).", "pydefect, finite-size charge corrections, 12 runs: 2 to 3 s each on 4 vCPUs (AMD EPYC), summing to 31 s.", "Its runs, timed or not, include those on the perfect crystal, and any on an element, but not those behind its hull of competing phases."]}}